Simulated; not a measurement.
{"formula": "MgTa2N3", "space_group": "P6_3/mcm", "property": "electric field gradients and quadrupole couplings", "method": {"name": "r²SCAN", "program": "dft", "known_error": "In our tests on 74 crystals, 83 quadrupole couplings of various elements lay typically 10% from the measured ones, and within 25% four times in five, though small ones can be far off."}, "notes": ["The gradients are for atoms at rest. Vzz is the tensor's principal value of largest size. A coupling is the size of eQVzz/h, for the isotope's tabulated quadrupole moment Q (Stone, IAEA, INDC(NDS)-0833, 2021). A site's number counts its element's sites in the structure's order.", "Spin–orbit coupling is left out, which can move the gradients at and beside Ta. In our tests it moved some heavy elements' by next to nothing, and Bi's in Bi₂Se₃ by over half."], "caution": "Some of these results are doubtful; see the notes after them.", "values": {"sites": {"Mg": {"Vzz_1e21_V_per_m2": -0.01}, "Ta1": {"Vzz_1e21_V_per_m2": 3.48, "asymmetry": 0.0, "isotope": "181Ta", "quadrupole_coupling_size_MHz": 267, "highest_NQR_line_MHz": 57.2}, "Ta2": {"Vzz_1e21_V_per_m2": -7.25, "asymmetry": 0.65, "isotope": "181Ta", "quadrupole_coupling_size_MHz": 556, "highest_NQR_line_MHz": 114}, "N": {"Vzz_1e21_V_per_m2": 0.68, "asymmetry": 0.78, "Vzz_axis": "at right angles to c", "isotope": "14N", "quadrupole_coupling_size_MHz": 0.335, "highest_NQR_line_MHz": 0.317}}}, "structure": {"cell": {"a": 5.207, "c": 10.445}, "sites": [["Mg", "4d", "1/3", "2/3", 0], ["Ta", "2b", 0, 0, 0], ["Ta", "6g", 0.3359, 0, 0.25], ["N", "12k", 0.3288, 0, 0.6197]], "relaxed_in": "r²SCAN", "starting_structure": "a calculated one from the Materials Project"}, "ground_state": {"method": "r²SCAN", "program": "dft", "energy_above_hull_meV_per_atom": 0, "magnetic_order": "none"}, "notes_on_the_results": {"notes": ["By Löwdin's projections, N's p orbital along the axis of Vzz holds 1.47 electrons, and the two across it 1.48 each on average. These counts move charge from anions to cations, so they compare only between sites with like neighbours, and to about 0.03 electron. In our tests an imbalance of under 0.2 electron followed the gradient poorly.", "At Mg, Ta1 and Ta2, a coarser mesh of k-points may change the gradient by up to a quarter, or by 0.04 × 10²¹ V/m² where it is small.", "At Mg the asymmetry comes out as 0.00, and 25Mg's coupling and highest NQR line as 0.035 and 0.01 MHz. Only Vzz is given as a value, and it shows only that the gradient is near zero, since in a metal so small a one may be mostly the k-mesh's noise.", "The remaining notes are on the crystal's structure and ground state.", "The ground state's bands, in r²SCAN, touch or overlap only slightly, and that functional can close a real gap."]}, "run_times": {"this_property": ["r²SCAN single point with electric field gradients, 2 runs (24 atoms): 7 s (500 k-points) and 13 s (864 k-points) on 16 vCPUs (AMD EPYC).", "r²SCAN single point (24 atoms, 500 k-points): 9 s on 16 vCPUs (AMD EPYC).", "Together these used 7.7 vCPU-minutes."]}}